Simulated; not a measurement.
{"property": "formation energy and charge levels of a defect in a 2D semiconductor or insulator", "host": "monolayer WS₂ (2H)", "formula": "WS2", "defect": "F on a site of S beside a vacancy on a site of S across the layer", "symbol": "F_S–v_S(across)", "series": ["Atoms on a site of S, beside a vacancy on a site of S across the layer, in monolayer WS₂, with what is put in changing", "Monolayers with F on the site of an anion beside a vacancy on the site of an anion across the layer, with the host changing"], "method": "Plane-wave PAW DFT in our DFT code, on a free-standing monolayer that repeats only in its plane, with no symmetry and no vibrations. r²SCAN+rVV10 made 53 rough relaxations in a cell of 48 sites at one k-point, from different sites, remade bonds, random moves and net spins, and from the lowest neutral shapes among 120 relaxations in the learned potential PET-MAD and in another. r²SCAN+rVV10 relaxed the lowest few at each charge in the main cell of 108 sites at Γ, and HSE06, which has no dispersion here, relaxed the lowest few of those, and each charge's shape at the next. r²SCAN+rVV10 also tried HSE06's lowest. rev-vdW-DF2 relaxed only r²SCAN+rVV10's lowest, or failing that HSE06's. Each of these three functionals has its own lattice, which is held. Forces were brought under 0.025 eV/Å. The charges from −2 to +2 were tried. The screened hybrid is a single point on HSE06's structure. It is r²SCAN with a share of exact exchange that follows the sheet's calculated screening, from 7% at short range to 100% at long range. Spin–orbit coupling is only in the values that name it, which are single points with any moment along the normal. Each listed charge's lowest state in the main cell was tested by our DFT code's search for lower electronic states. A charged cell is corrected to a lone defect by our own form of the dielectric-slab correction (after Komsa and others, Phys. Rev. X 4, 031044), with r²SCAN+rVV10's static polarisabilities and the far atoms' potentials.", "lab_check_and_known_error": "This kind missed its lab check for levels, sites and ionisation energies, and passed it for the type of doping. The levels were measured by tunnelling in Mo and W dichalcogenides on substrates, while these sheets are free, and are themselves uncertain by 0.1 to 0.35 eV. With spin–orbit shifts added, HSE06's one-electron levels missed 21 measured depths by 0.30 eV on average (14% of the gap, against a mark of 10%), mostly by being shallower, and ordered 87% of clearly different pairs rightly. Its charge transition levels missed 12 by 0.29 eV (15%), the screened hybrid's by 0.27 (14%), and both ordered only 55% rightly. HSE06 had the measured type of doping in 24 of 26 cases, and the site, shape or spin in 10 of 14, some of them measured on thicker crystals, and two hosts' ionisation energies missed by 3% on average. Before doubtful measurements were set aside those were 25 of 29, 10 of 15 and, for three hosts, 6%. No formation energy was checked against a measurement. In r²SCAN+rVV10, and mostly in Mo and W dichalcogenides, a cell about twice as large moved formation energies and levels by 0.02 eV on average (under 1% of the mean energy or gap), though a shallow carrier's can move by 0.2. In that functional VASP repeated 49 formation energies to 0.02 eV on average (0.7% of their mean size), and 99 levels to under 0.01 eV (0.3% of the gap). In 59 cases from across this kind, a search with three times the starts found an HSE06 state that was over 0.1 eV lower (4% of a typical gap) at 10 of 195 charges, by up to 0.85 eV, though at none in a Mo or W dichalcogenide.", "definitions": "A defect counts as named while its guests stay near their sites and no other atom leaves its own by most of a bond. Other defects of the same atoms, such as swaps, weren't searched in full. Charge transition levels are thermodynamic, between the lowest shapes and spins found at each charge, and include the weakly screened energy of charging a sheet in vacuum. Of the band gaps, only the screened hybrid's and G₀W₀'s have that energy too, so a level just beyond another method's edge (a negative depth) can be inside a free sheet's gap. The screened hybrid's depths can be a few tenths of an eV too large, as its gap is mostly wider than G₀W₀'s and lacks spin–orbit coupling. A substrate or a dielectric would narrow the gap, and make donors and acceptors shallower. A carrier spreads over the cell if its mean weight on the outer half of the atoms is over 60% of that on all. A charge that is only such a carrier isn't counted, and a method that doesn't hold a charge has no value for its levels. A defect that is positive at mid-gap acts as a donor, and one that is negative as an acceptor, while a neutral one may still be a deep trap. There two charges are given where a level lies within 0.1 eV, and a neutral defect's spread carrier counts as given up. The screening length is 2π times the in-plane polarisability. One-electron levels are Kohn–Sham eigenvalues above that method's valence band, aligned by the far atoms with no charge correction. They're among the ten bands on either side of the last filled one, less those that spread over the cell. Without spin or spin–orbit coupling each holds two electrons. HSE06's solid reservoirs have r²SCAN+rVV10's cells, which are scaled to its own minimum unless they hold layers, chains or molecules. In a limit that is rich in one of the host's elements, the monolayer sets the other's, and no further compound is considered. A method in which the monolayer is unstable against its elements has no such limits. Heights count from the bent sheet, and nearest atoms are in Å from the defect's middle, with z along the normal. Moments are Hirshfeld's. A small v is a vacancy.", "notes": ["In HSE06 and r²SCAN+rVV10 neutral F_S–v_S(across) is metastable, since the same atoms are lower as another defect, which is described at the end. No barrier between them was calculated, and no other neutral value is of that form.", "At the charge +2, r²SCAN+rVV10 didn't hold a further hole at the defect.", "In r²SCAN+rVV10 the level to the charge -2 lies well inside the conduction band, and isn't listed."], "host_values": {"lattice_constants_Å": {"HSE06": [3.159], "r²SCAN+rVV10": [3.17], "rev-vdW-DF2": [3.173]}, "bonds_in_HSE06_Å": {"W–S": [2.4]}, "band_gap_eV": {"HSE06": 2.36, "screened hybrid": 2.93, "r²SCAN+rVV10": 1.97, "rev-vdW-DF2": 1.86, "r²SCAN+rVV10 with spin–orbit coupling": 1.71, "G₀W₀ from r²SCAN, on HSE06's structure": 2.7}, "valence_band_from_the_vacuum_eV": {"HSE06": -6.11, "screened hybrid": -6.43, "r²SCAN+rVV10": -5.95, "rev-vdW-DF2": -5.93, "r²SCAN+rVV10 with spin–orbit coupling": -5.72}, "static_screening_length_in_r²SCAN+rVV10_Å": 37.7, "formation_energy_eV_per_formula_unit": {"HSE06": -2.74, "r²SCAN+rVV10": -2.55, "rev-vdW-DF2": -2.49}}, "formation_energy_when_neutral_eV": {"caution": "Some of these results are doubtful; see the notes after them.", "from F₂ gas and α-S": {"HSE06": 2.97, "r²SCAN+rVV10": 2.62, "rev-vdW-DF2": 2.67}, "on the two limits": "They are lower bounds, since a guest's own compounds with the host's elements may form first, which can raise them by several eV.", "W-rich, with F from F₂ gas": {"HSE06": 0.22, "r²SCAN+rVV10": 0.08, "rev-vdW-DF2": 0.18}, "S-rich, with F from F₂ gas": {"HSE06": 2.97, "r²SCAN+rVV10": 2.62, "rev-vdW-DF2": 2.67}, "notes_on_the_results": {"caution": ["At the charge 0 the same atoms were 0.2 eV lower as another defect, in HSE06, which isn't counted."]}}, "energy_to_part_it_into_its_two_neutral_defects_eV": {"HSE06": 0.18, "r²SCAN+rVV10": 0.23, "rev-vdW-DF2": 0.21}, "charge_with_the_Fermi_level_at_mid_gap": {"HSE06": "0", "screened hybrid": "0", "r²SCAN+rVV10": "0", "rev-vdW-DF2": "0"}, "charges_stable_within_the_gap": {"HSE06": [1, 0, -1], "screened hybrid": [1, 0, -1]}, "charge_transition_levels": [{"transition": "(+1/0)", "caution": "Some of these results are doubtful; see the notes after them.", "from_the_vacuum_eV": {"HSE06": -5.18, "screened hybrid": -5.2, "r²SCAN+rVV10": -5.19, "rev-vdW-DF2": -5.21, "r²SCAN+rVV10 with spin–orbit coupling": -5.19}, "above_the_valence_band_eV": {"HSE06": 0.93, "screened hybrid": 1.23, "r²SCAN+rVV10": 0.76, "rev-vdW-DF2": 0.72, "r²SCAN+rVV10 with spin–orbit coupling": 0.54}, "below_the_conduction_band_eV": {"HSE06": 1.43, "screened hybrid": 1.7, "r²SCAN+rVV10": 1.21, "rev-vdW-DF2": 1.14, "r²SCAN+rVV10 with spin–orbit coupling": 1.17}, "notes_on_the_results": {"caution": ["At the charge 0 the same atoms were 0.2 eV lower as another defect, in HSE06, which isn't counted."]}}, {"transition": "(0/-1)", "caution": "Some of these results are doubtful; see the notes after them.", "from_the_vacuum_eV": {"HSE06": -4.05, "screened hybrid": -4.07, "r²SCAN+rVV10": -4.1, "rev-vdW-DF2": -4.24, "r²SCAN+rVV10 with spin–orbit coupling": -4.1}, "above_the_valence_band_eV": {"HSE06": 2.06, "screened hybrid": 2.36, "r²SCAN+rVV10": 1.86, "rev-vdW-DF2": 1.69, "r²SCAN+rVV10 with spin–orbit coupling": 1.62}, "below_the_conduction_band_eV": {"HSE06": 0.3, "screened hybrid": 0.56, "r²SCAN+rVV10": 0.12, "rev-vdW-DF2": 0.17, "r²SCAN+rVV10 with spin–orbit coupling": 0.09}, "notes_on_the_results": {"caution": ["At the charge 0 the same atoms were 0.2 eV lower as another defect, in HSE06, which isn't counted."]}}], "agreement_of_the_methods": "HSE06, r²SCAN+rVV10 and rev-vdW-DF2 agree on the sign of the formation energy from the elements, and span 0.35 eV, or 12% of the largest. HSE06, screened hybrid, r²SCAN+rVV10 and rev-vdW-DF2 agree on its charge at mid-gap. From the vacuum, the 4 functionals' (+1/0) levels span 0.03 eV, or 1% of HSE06's gap. From the vacuum, the 4 functionals' (0/-1) levels span 0.19 eV, or 8% of HSE06's gap.", "states": [{"charge": 1, "method": "HSE06", "net_spin_μB": 0, "structure": "One F lies 0.20 Å inwards from a site of S, with 3 W at 2.18 Å. A site of S is empty, and around it W–W is 2.96 Å, against 3.16 Å in the perfect sheet. The two sites are 3.12 Å apart, one above the other.", "Bader_charges_e": ["F -0.72"], "one_electron_levels_in_the_gap_eV": {"HSE06": ["1.64 (×2): empty, 66% on W, 32% on S", "2.21: empty, 61% on W, 27% on S, 12% on F"], "r²SCAN+rVV10 with spin–orbit coupling": ["0.91 (×2): empty", "1.14 (×2): empty", "1.45 (×2): empty"]}, "charge_correction_eV": 0.77, "nearest_atoms": ["F 0.00 0.00 1.38", "W 0.00 -1.71 0.04", "W -1.48 0.86 0.04", "W 1.48 0.86 0.04", "S 1.54 2.64 -1.53", "S -1.54 2.64 -1.53", "S 1.51 -2.66 -1.53", "S -3.06 0.02 -1.53", "S -1.51 -2.66 -1.53", "S 3.06 0.02 -1.53", "S 1.57 2.67 1.58", "S -3.10 0.02 1.58", "S -1.57 2.67 1.58", "S 1.53 -2.69 1.58", "S 3.10 0.02 1.58", "S -1.53 -2.69 1.58"]}, {"charge": 0, "method": "HSE06", "net_spin_μB": 1, "structure": "One F lies 0.19 Å inwards from a site of S, with 3 W at 2.17 and 2.19 (×2) Å. A site of S is empty, and around it W–W is 2.89, 2.95 and 3.08 Å, against 3.16 Å in the perfect sheet. The two sites are 3.12 Å apart, one above the other.", "largest_moments_μB": ["W 0.44", "W 0.34", "W -0.05"], "Bader_charges_e": ["F -0.73"], "one_electron_levels_in_the_gap_eV": {"HSE06": ["0.98: up, filled, 66% on W, 32% on S", "2.08: up, empty, 70% on W, 30% on S", "2.02: down, empty, 65% on W, 34% on S", "2.16: down, empty, 69% on W, 30% on S"], "r²SCAN+rVV10 with spin–orbit coupling": ["0.83: filled", "1.30: empty", "1.46: empty", "1.58: empty", "1.61: empty", "1.67: empty"]}, "nearest_atoms": ["F 0.00 0.01 1.40", "W -0.02 -1.67 0.02", "W -1.54 0.79 0.06", "W 1.54 0.83 0.08", "S 1.51 -2.64 -1.53", "S -1.55 2.60 -1.51", "S -1.53 -2.64 -1.53", "S 1.56 2.61 -1.51", "S 1.52 -2.68 1.58", "S 3.08 0.01 -1.52", "S -3.09 0.00 -1.53", "S -1.53 -2.69 1.58", "S -1.57 2.67 1.59", "S 1.57 2.68 1.60", "S -3.14 0.00 1.61", "S 3.14 0.00 1.62"]}, {"charge": -1, "method": "HSE06", "net_spin_μB": 0, "structure": "One F lies 0.18 Å inwards and 0.05 Å sideways from a site of S, with 3 W at 2.17 and 2.20 (×2) Å. A site of S is empty, and around it W–W is 2.73 and 3.06 (×2) Å, against 3.16 Å in the perfect sheet. The two sites are 3.12 Å apart, one above the other. Of the host's atoms, these have drawn together: W–W from 3.16 to 2.73 Å.", "Bader_charges_e": ["F -0.73"], "one_electron_levels_in_the_gap_eV": {"HSE06": ["1.34: up, filled, 66% on W, 32% on S", "1.34: down, filled, 66% on W, 32% on S"], "r²SCAN+rVV10 with spin–orbit coupling": ["1.12 (×2): filled"]}, "charge_correction_eV": 0.79, "nearest_atoms": ["F -0.02 0.01 1.41", "W -1.52 0.87 0.11", "W 0.17 -1.67 0.02", "W 1.54 0.69 0.03", "S 1.54 2.57 -1.50", "S -1.46 -2.61 -1.50", "S -1.48 -2.67 1.56", "S 1.57 2.62 1.56", "S -1.56 2.62 -1.50", "S -3.05 0.04 -1.51", "S 1.60 -2.67 -1.56", "S 3.11 -0.05 -1.56", "S -1.57 2.71 1.63", "S -3.14 0.00 1.63", "S 1.59 -2.71 1.60", "S 3.15 -0.02 1.61"], "next_states_found": [{"higher_by_eV": {"HSE06": 0.06}, "net_spin_μB": 2, "structure": "One F lies 0.20 Å inwards from a site of S, with 3 W at 2.19 Å. A site of S is empty, and around it W–W is 3.01 Å, against 3.16 Å in the perfect sheet. The two sites are 3.12 Å apart, one above the other."}]}], "the_same_neutral_atoms_as_another_defect": {"lower_by_eV": {"HSE06": 0.16, "r²SCAN+rVV10": 0.15}, "method": "HSE06", "net_spin_μB": 1, "structure": "One F lies 0.28 Å inwards and 0.19 Å sideways from a site of S, with 3 W at 2.14, 2.16 and 2.55 Å. A site of S is empty, and around it W–W is 2.90, 3.02 and 3.06 Å, against 3.16 Å in the perfect sheet. The two sites are 4.44 Å apart."}, "run_times": ["r²SCAN+rVV10 single point in our DFT code (48 atoms): 13 s on 4 vCPUs (AMD EPYC).", "r²SCAN+rVV10 rough relaxations of the search, up to eight in turn, in our DFT code, 13 runs (47 atoms): 33 to 2,292 s each on 4 vCPUs (AMD EPYC 9755).", "relaxations with a learned potential, and not DFT (47 atoms): 2 s on one shared H100.", "relaxations with the learned potential PET-MAD, and not DFT (47 atoms): 81 s on 16 vCPUs (Intel Xeon).", "r²SCAN+rVV10 single point in our DFT code, 5 runs (107 to 108 atoms): 25 to 120 s each on 16 vCPUs (AMD EPYC, AMD EPYC 9755, Intel Xeon 6975P-C).", "r²SCAN+rVV10 relaxation in our DFT code, 8 runs (107 atoms): 76 to 276 s each on 16 vCPUs (AMD EPYC 9755, Intel Xeon 6975P-C).", "HSE06 single point in our DFT code (108 atoms): 15 s on one H200.", "HSE06 relaxation in our DFT code, 7 runs (107 atoms): 11 to 39 s each on one H100.", "r²SCAN+rVV10 search for a lower electronic state in our DFT code, 4 runs (107 atoms): 316 to 699 s each on 16 vCPUs (AMD EPYC 9755, Intel Xeon 6975P-C).", "HSE06 search for a lower electronic state in our DFT code, 5 runs (107 atoms): 42 to 71 s each on one H100.", "screened hybrid single point in our DFT code (108 atoms): 26 s on one H100.", "screened hybrid single point with a search for a lower electronic state in our DFT code, 3 runs (107 atoms): 38 to 116 s each on one H100.", "rev-vdW-DF2 single point in our DFT code (108 atoms): 22 s on 16 vCPUs (AMD EPYC).", "rev-vdW-DF2 relaxation with a search for a lower electronic state in our DFT code, 3 runs (107 atoms): 86 to 382 s each on 16 vCPUs (AMD EPYC 9755, Intel Xeon 6975P-C).", "r²SCAN+rVV10 spin–orbit single point in our DFT code (108 atoms): 12 s on one H200.", "r²SCAN+rVV10 spin–orbit single point with a search for a lower electronic state in our DFT code, 3 runs (107 atoms): 18 to 44 s each on one H100."]}